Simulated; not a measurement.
{"material": "Ba on InAlAs₂(001)", "family": "semiconductors under one contact", "design": {"semiconductor": "InAlAs2", "face": "(001)", "contact": "Ba"}, "name": "Ba on InAlAs₂(001)", "semiconductor": "InAlAs2", "semiconductor_face": "(001)", "contact": "Ba", "contact_structure": "bcc", "contact_space_group": "Im-3m", "spin": "none, so any magnetic order is left out", "terminating_element": null, "segregated_element": null, "method": "Periodic cells of alternating semiconductor and contact, each with two interfaces and its own orientation of the contact, which takes the strain. The learned potential PET-MAD chose each cell's endings and arrangement. Our DFT code then relaxed all but the semiconductor's middle in r²SCAN (PAW, 480 eV). A barrier joins r²SCAN's Fermi level to the bulk's HSE06 band edges through the electrostatic potential in that middle, with spin–orbit coupling in the valence edge. It and the interface energy are means of the cell's two interfaces. The interface energy is against the bulk semiconductor and the strained contact, whose strain energy is the learned potential's, at the chemical potentials given, which are in the middle of any range that is left free, and against the pure element for any added atoms. That with no reservoir has each cell at the potentials that favour it least, of those that the two crystals allow with the difference between the two mixed elements held as given. A relaxation has settled once its forces are under 0.12 eV/Å and the next step promises under 0.03 eV, or once they are under 0.35 eV/Å and two steps have gained under 0.03 eV.", "check_against_measurements": {"summary": "The calculated electron barriers were compared with 84 published values, for cleanly laid metals and a few silicides on 16 semiconductors, and their difference between two semiconductors under one contact was 0.42 eV off (root mean square), or 0.38 eV without two partly finished cases. Diamond, SiC, GaN and ZnO were then set aside, as their barriers had been 0.6 to 1.2 eV off in separate checks of changing the contact, and on the other eleven it was 0.30 eV off, against 0.58 eV for predicting none, with barriers that were 0.16 eV too low on average, and nearly 0.4 eV on ZnS, ZnTe and CdTe. The difference between two contacts on one III–V crystal was worse than predicting none, and so was that between two nitrides or other such compounds on Si or Ge. On Ge, counting a later comparison, six of the seven contacts that were calculated under 0.35 eV measure 0.49 to 0.60. The ordered alloys, InAs, GaSb, AlSb, AlP, BP, BAs, BeTe, CdSe, the polar faces of CdS, compound contacts on any of these but Si and Ge, hole barriers, interface energies and the effect of changing the face are unchecked.", "properties": {"electron barrier": {"bar": "missed, with an error in a change of 0.42 eV, against a bar of 0.40 and 1.50 for predicting no change, once two partly finished cases are counted", "least_change_taken_as_resolved": "0.45 eV"}}, "failed": {"a barrier's change between two contacts on one III–V crystal": "an error in a change of 0.22 eV, against a bar of 0.40 and 0.17 for predicting no change", "a barrier's change between two nitrides or other such compounds on Si or Ge": "an error in a change of 0.36 eV, against a bar of 0.40 and 0.26 for predicting no change"}}, "notes": ["arsenic's chemical potential is against its layers as r²SCAN relaxed them, which lie much further apart than in grey arsenic", "every interface is clean and at 0 K; the search lets the outer 3 to 4 Å of each crystal mix, which for a reactive metal can take up most or all of the contact, as that may be only 11 Å thick", "the search is short and can miss the lowest arrangement, and the barriers have no image lowering or band bending", "the k-mesh is shifted to leave out the zone's centre, so states at a band's very edge aren't sampled; a negative barrier means that the Fermi level lies in the band, and its size is rough", "VASP supplied the band edges' small steps from the k-mesh to the true extrema, and the spin–orbit shift", "the two mixed elements' chemical potentials differ as the energies of formation of InAs and AlAs do, or as nearly as the contact allows", "InAlAs₂ is an ordered crystal, which stands for the alloy with equal parts"], "caution": "Some of these results are doubtful; see the notes after them.", "electron_barrier_eV": 0.46, "hole_barrier_eV": 0.9, "hse06_band_gap_eV": 1.36, "interface_energy_J_per_m2": -1.71, "interface_energy_with_no_reservoir_J_per_m2": -1.53, "values_are": "means over the cells", "cells_without_a_result": 0, "barrier_standard_error_eV": 0.14, "barrier_standard_error_is": "from the 0.14 eV by which such a contact's cells usually scatter", "chemical_potentials_against_the_elements_eV": {"In": -0.37, "Al": -0.85, "As": -0.37, "Ba": 0.0}, "cells": [{"contact_face": "(110)", "contact_strains_percent": [0.5, -5.3], "area_angstrom2": 103.6, "formula": "Al24As54Ba29In24", "electron_barrier_eV": 0.46, "hole_barrier_eV": 0.9, "interface_energy_J_per_m2": -1.71, "rough_electron_barriers_at_the_semiconductors_upper_and_lower_faces_from_the_field_in_its_middle_eV": [0.38, 0.54], "k_mesh": [4, 2, 1], "largest_force_eV_per_angstrom": 0.101, "relaxation_settled": true, "thickest_mixed_layer_angstrom": 3.4, "contact_atoms": 29, "contact_atoms_over_3.6_angstrom_from_the_semiconductors": 8, "structure_from_the_learned_potential": {"lattice_angstrom": [[8.311, 0.0, 0.0], [0.0, 12.467, 0.0], [-2.665, 6.047, 40.671]], "species": ["As", "As", "As", "As", "As", "In", "Ba", "Ba", "Ba", "Ba", "Ba", "In", "As", "As", "As", "In", "As", "As", "As", "In", "In", "In", "Al", "Al", "Al", "Al", "Al", "Al", "As", "As", "As", "As", "As", "As", "In", "In", "In", "In", "In", "In", "As", "As", "As", "As", "As", "As", "Al", "Al", "Al", "Al", "Al", "Al", "As", "As", "As", "As", "As", "As", "In", "In", "In", "In", "In", "In", "As", "As", "As", "As", "As", "As", "Al", "Al", "Al", "Al", "Al", "Al", "As", "As", "As", "As", "As", "As", "In", "In", "In", "In", "In", "In", "As", "As", "As", "As", "As", "As", "Al", "Al", "Al", "Al", "Al", "Al", "As", "As", "As", "As", "As", "As", "Ba", "Ba", "Ba", "Ba", "Ba", "Ba", "As", "Ba", "Ba", "Ba", "Ba", "Ba", "Ba", "Ba", "Ba", "Ba", "Ba", "Ba", "Ba", "Ba", "Ba", "Ba", "Ba", "Ba", "Ba"], "cartesian_positions_angstrom": [[2.327, 4.63, -14.523], [7.857, 0.936, -14.277], [3.837, 0.392, -14.184], [1.044, 8.977, -13.822], [6.081, 5.888, -13.214], [5.978, -0.376, -12.548], [0.029, 3.53, -12.441], [4.137, 3.102, -12.388], [1.398, -0.747, -12.161], [3.099, 7.008, -12.213], [7.101, 8.502, -11.414], [6.264, 1.808, -10.133], [4.656, 10.411, -8.851], [4.16, 6.258, -8.817], [8.22, 6.269, -8.873], [2.032, 4.88, -9.69], [7.967, 10.511, -8.842], [4.17, 2.132, -8.502], [8.299, 2.111, -8.402], [6.148, 4.917, -10.147], [2.037, 1.907, -10.049], [2.147, 10.411, -8.36], [-0.07, 0.002, -7.219], [8.232, 4.289, -7.213], [8.216, 8.346, -7.386], [4.297, 0.005, -7.284], [4.166, 4.241, -7.236], [4.281, 8.337, -7.352], [6.25, -0.023, -5.83], [6.213, 4.202, -5.859], [6.261, 8.277, -5.901], [2.108, -0.081, -5.982], [2.057, 4.191, -5.936], [2.086, 8.345, -6.075], [6.233, 10.389, -4.298], [6.233, 2.078, -4.298], [6.233, 6.233, -4.298], [2.078, 10.389, -4.298], [2.078, 2.078, -4.298], [2.078, 6.233, -4.298], [0.0, 10.389, -2.695], [0.0, 2.078, -2.695], [0.0, 6.233, -2.695], [4.156, 10.389, -2.695], [4.156, 2.078, -2.695], [4.156, 6.233, -2.695], [0.0, 0.0, -1.348], [8.311, 4.156, -1.348], [8.311, 8.311, -1.348], [4.156, 0.0, -1.348], [4.156, 4.156, -1.348], [4.156, 8.311, -1.348], [6.233, 0.0, 0.0], [6.233, 4.156, 0.0], [6.233, 8.311, 0.0], [2.078, 0.0, 0.0], [2.078, 4.156, 0.0], [2.078, 8.311, 0.0], [6.233, 10.389, 1.603], [6.233, 2.078, 1.603], [6.233, 6.233, 1.603], [2.078, 10.389, 1.603], [2.078, 2.078, 1.603], [2.078, 6.233, 1.603], [0.0, 10.389, 3.206], [0.0, 2.078, 3.206], [0.0, 6.233, 3.206], [4.156, 10.389, 3.206], [4.156, 2.078, 3.206], [4.156, 6.233, 3.206], [0.0, 0.0, 4.554], [8.311, 4.156, 4.554], [8.311, 8.311, 4.554], [4.156, 0.0, 4.554], [4.156, 4.156, 4.554], [4.156, 8.311, 4.554], [6.23, -0.007, 5.916], [6.231, 4.153, 5.908], [6.231, 8.302, 5.907], [2.078, -0.006, 5.909], [2.077, 4.15, 5.897], [2.077, 8.305, 5.902], [2.071, 2.08, 7.496], [2.076, 10.378, 7.499], [2.074, 6.224, 7.493], [6.223, 10.376, 7.508], [6.224, 2.079, 7.508], [6.224, 6.227, 7.51], [4.137, 2.075, 9.115], [0.003, 2.081, 9.112], [-0.001, 10.363, 9.115], [4.145, 10.363, 9.115], [0.002, 6.215, 9.107], [4.142, 6.217, 9.112], [4.138, 4.15, 10.465], [0.004, 4.156, 10.469], [4.142, 12.453, 10.429], [8.312, 12.459, 10.423], [4.144, 8.286, 10.469], [0.006, 8.279, 10.467], [6.234, 4.133, 11.943], [6.233, 8.292, 11.928], [6.218, 12.464, 11.915], [2.076, 12.447, 11.931], [2.058, 4.151, 12.0], [2.074, 8.291, 11.991], [4.22, 6.204, 13.37], [8.289, 2.039, 13.312], [4.13, 2.046, 13.306], [8.241, 6.24, 13.438], [4.169, 10.382, 13.325], [-0.024, 10.404, 13.27], [5.986, 6.152, 16.285], [0.007, 4.218, 17.506], [4.138, 3.866, 17.433], [3.595, 8.07, 17.388], [1.93, 12.38, 17.318], [7.68, 8.539, 17.416], [6.082, 12.46, 17.322], [1.864, 6.208, 21.015], [6.007, 6.102, 20.598], [4.635, 10.389, 20.999], [3.17, 2.001, 21.114], [0.506, 10.431, 21.021], [7.277, 1.98, 20.965], [2.974, 8.511, 24.876], [7.382, 8.024, 24.536], [5.699, 12.556, 25.096], [4.406, 4.233, 25.038], [1.713, 12.494, 24.7], [0.261, 3.98, 24.708]]}, "structure_relaxed_in_r2scan": {"lattice_angstrom": [[8.311, 0.0, 0.0], [0.0, 12.467, 0.0], [-2.44, 5.923, 40.945]], "species": ["As", "As", "As", "As", "As", "In", "Ba", "Ba", "Ba", "Ba", "Ba", "In", "As", "As", "As", "In", "As", "As", "As", "In", "In", "In", "Al", "Al", "Al", "Al", "Al", "Al", "As", "As", "As", "As", "As", "As", "In", "In", "In", "In", "In", "In", "As", "As", "As", "As", "As", "As", "Al", "Al", "Al", "Al", "Al", "Al", "As", "As", "As", "As", "As", "As", "In", "In", "In", "In", "In", "In", "As", "As", "As", "As", "As", "As", "Al", "Al", "Al", "Al", "Al", "Al", "As", "As", "As", "As", "As", "As", "In", "In", "In", "In", "In", "In", "As", "As", "As", "As", "As", "As", "Al", "Al", "Al", "Al", "Al", "Al", "As", "As", "As", "As", "As", "As", "Ba", "Ba", "Ba", "Ba", "Ba", "Ba", "As", "Ba", "Ba", "Ba", "Ba", "Ba", "Ba", "Ba", "Ba", "Ba", "Ba", "Ba", "Ba", "Ba", "Ba", "Ba", "Ba", "Ba", "Ba"], "cartesian_positions_angstrom": [[2.271, 4.789, -14.675], [7.964, 1.097, -14.356], [4.048, 0.445, -14.54], [0.931, 9.125, -13.798], [5.974, 6.155, -13.004], [6.123, 0.049, -12.445], [0.024, 3.708, -12.485], [4.013, 3.274, -12.475], [1.669, -0.526, -12.547], [3.049, 7.417, -12.075], [7.05, 8.832, -11.232], [6.227, 2.074, -10.144], [4.536, 10.294, -8.823], [4.106, 6.19, -8.724], [8.221, 6.207, -8.771], [2.016, 5.013, -9.982], [8.094, 10.4, -8.662], [4.18, 2.051, -8.471], [8.236, 2.055, -8.433], [6.108, 5.167, -10.209], [2.023, 1.75, -10.03], [2.166, 11.307, -9.199], [-0.038, -0.063, -7.191], [8.238, 4.196, -7.228], [8.327, 8.336, -7.299], [4.311, -0.11, -7.293], [4.144, 4.167, -7.217], [4.175, 8.34, -7.333], [6.256, -0.02, -5.827], [6.2, 4.174, -5.859], [6.242, 8.295, -5.925], [2.144, -0.029, -5.951], [2.037, 4.17, -5.905], [2.1, 8.295, -5.944], [6.233, 10.389, -4.298], [6.233, 2.078, -4.298], [6.233, 6.233, -4.298], [2.078, 10.389, -4.298], [2.078, 2.078, -4.298], [2.078, 6.233, -4.298], [0.0, 10.389, -2.695], [0.0, 2.078, -2.695], [0.0, 6.233, -2.695], [4.156, 10.389, -2.695], [4.156, 2.078, -2.695], [4.156, 6.233, -2.695], [0.0, 0.0, -1.348], [8.311, 4.156, -1.348], [8.311, 8.311, -1.348], [4.156, 0.0, -1.348], [4.156, 4.156, -1.348], [4.156, 8.311, -1.348], [6.233, 0.0, 0.0], [6.233, 4.156, 0.0], [6.233, 8.311, 0.0], [2.078, 0.0, 0.0], [2.078, 4.156, 0.0], [2.078, 8.311, 0.0], [6.233, 10.389, 1.603], [6.233, 2.078, 1.603], [6.233, 6.233, 1.603], [2.078, 10.389, 1.603], [2.078, 2.078, 1.603], [2.078, 6.233, 1.603], [0.0, 10.389, 3.206], [0.0, 2.078, 3.206], [0.0, 6.233, 3.206], [4.156, 10.389, 3.206], [4.156, 2.078, 3.206], [4.156, 6.233, 3.206], [0.0, 0.0, 4.554], [8.311, 4.156, 4.554], [8.311, 8.311, 4.554], [4.156, 0.0, 4.554], [4.156, 4.156, 4.554], [4.156, 8.311, 4.554], [6.233, -0.004, 5.91], [6.233, 4.152, 5.907], [6.233, 8.308, 5.905], [2.077, -0.004, 5.905], [2.078, 4.15, 5.906], [2.077, 8.31, 5.905], [2.072, 2.07, 7.502], [2.074, 10.388, 7.502], [2.075, 6.231, 7.497], [6.232, 10.383, 7.504], [6.231, 2.075, 7.505], [6.231, 6.231, 7.501], [4.149, 2.071, 9.102], [-0.002, 2.074, 9.106], [-0.001, 10.377, 9.106], [4.151, 10.378, 9.101], [-0.001, 6.231, 9.096], [4.15, 6.229, 9.096], [4.139, 4.155, 10.43], [0.0, 4.161, 10.436], [4.157, 12.456, 10.428], [8.301, 12.457, 10.43], [4.143, 8.3, 10.44], [0.006, 8.296, 10.445], [6.233, 4.139, 11.884], [6.233, 8.317, 11.897], [6.228, 12.457, 11.916], [2.074, 12.458, 11.902], [2.06, 4.16, 11.915], [2.074, 8.293, 11.928], [4.209, 6.208, 13.341], [8.319, 2.071, 13.318], [4.129, 2.079, 13.298], [8.224, 6.234, 13.425], [4.144, 10.382, 13.33], [0.02, 10.379, 13.322], [6.021, 6.192, 16.143], [-0.015, 4.364, 17.506], [4.269, 3.894, 17.479], [3.63, 7.991, 17.415], [1.94, 12.37, 17.364], [7.641, 8.541, 17.539], [6.075, 12.46, 17.298], [1.91, 6.217, 21.164], [5.991, 6.178, 20.952], [4.768, 10.48, 20.962], [3.133, 2.096, 21.159], [0.647, 10.478, 21.259], [7.277, 1.973, 20.915], [3.36, 8.506, 24.904], [7.653, 8.103, 24.687], [5.836, 12.618, 25.462], [4.198, 4.297, 25.571], [1.9, 12.6, 25.087], [-0.062, 4.109, 24.741]]}}], "notes_on_the_results": {"notes": ["in cell 1 the two interfaces together are rich in the semiconductor's anions, as the search could choose among a face's endings and add atoms; a real contact with fewer to draw on could have another barrier", "in its cell the two crystals have mixed, so the interface isn't abrupt: the barrier there is that of the mixed layer found, and not of the contact's own crystal and face, and the interface energy includes the heat of that reaction, as far as this thin cell and short search let it go", "the search could add or remove atoms at the chemical potentials given, as if from a reservoir, and the interface energy includes what that gained; had the two crystals been their only source, with pure elements left over or the alloy's proportions shifted, the same cells would give −1.53 J/m², or less if those elements reacted in turn", "along (001) this ordered alloy is a stack of pure planes, and the search tried only three of each face's four endings, so which parent compound's layer meets the contact, and a surplus of up to a plane, may come from that limit or from only a slight preference"]}, "run_times": ["structure search with the learned potential PET-MAD (131 atoms): 579 s on 16 vCPUs (AMD EPYC).", "r²SCAN relaxation in our DFT code (131 atoms): 1,040 s on 16 vCPUs (Intel Xeon).", "r²SCAN single point in our DFT code (131 atoms): 1,546 s on 16 vCPUs (Intel Xeon)."]}